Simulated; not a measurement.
{"formula": "Zr2SnC", "space_group": "P6_3/mmc", "property": "surface energy and work function", "of": {"face": "(1 0 -1 0)", "termination": "Sn (out of Zr2Sn), with 2 Zr (out of Zr2Sn) at 0.97 Å and 2 C at 1.95 Å beneath it as cut"}, "method": {"name": "r²SCAN on a slab", "program": "dft", "known_error": "In our r²SCAN tests, work functions were 0.2 eV too low on average and up to 0.7 (37 faces of 16 crystals), and five elements' mean surface energies within 21% of measurement; compounds' are untested."}, "notes": ["The surface stress is rough: in our test on one face of a metal, it went from 0.8 to 1.9 N/m with the mesh and the thickness.", "The cut isn't flat, but goes round some atoms.", "The cut breaks 24.3 Zr–Zr (3.17 to 3.38 Å), 8.1 Sn–Sn (3.38 Å), 8.1 Zr–C (2.31 Å) and 8.1 Zr–Sn (3.10 Å) bonds per nm², for the two new faces together.", "The slab is bare and stoichiometric. A learned potential (PET-OMat) chose its cut and starting positions, from which r²SCAN relaxed it. A reconstruction may have been missed, and no other thickness was tried.", "The values leave out spin–orbit coupling."], "values": {"surface_energy_J_per_m2": 1.58, "work_function_eV": 3.73, "tensile_surface_stress_averaged_over_directions_N_per_m": 1.6, "outer_atoms_move_out_from_slab_middle_A": {"Sn": 0.01}}, "structure": {"cell": {"a": 3.375, "c": 14.659}, "sites": [["Zr", "4f", "1/3", "2/3", 0.5851], ["Sn", "2c", "1/3", "2/3", 0.25], ["C", "2a", 0, 0, 0]], "relaxed_in": "r²SCAN", "starting_structure": "a calculated one from the Materials Project", "slab": {"atoms": 32, "thickness_A": 11.7, "surface_cell": {"a": 3.38, "b": 14.66, "gamma": 90.0}}}, "ground_state": {"method": "r²SCAN", "program": "dft", "energy_above_hull_meV_per_atom": 0, "magnetic_order": "none"}, "run_times": {"this_property": ["The learned potential PET-OMat, first guess at the structure, which DFT may not use (8 atoms): 7 s on 4 vCPUs (Intel Xeon).", "The learned potential PET-OMat, screening and relaxations of candidate slabs, 3 runs (at most 112 atoms): from 54 s (1 face) to 4.3 min (13 faces) on 16 vCPUs, summing to 6.2 min.", "r²SCAN relaxation in a fixed cell (8 atoms, 121 k-points, cell with vacuum, 4 steps): 10 s on 4 vCPUs (AMD EPYC 9R45).", "r²SCAN relaxation in a fixed cell, 2 runs (32 atoms, 33 k-points, cell with vacuum, 6 steps): 34 to 81 s each on 16 vCPUs (AMD EPYC).", "r²SCAN single point, 4 runs (8 atoms): from 15 s (1,280 k-points) to 77 s (1,472 k-points) on 4 vCPUs (Intel Xeon), summing to 3.1 min.", "r²SCAN single point, 2 runs (32 atoms, 64 k-points, cell with vacuum): 41 to 78 s each on 16 vCPUs (AMD EPYC).", "Together these used 2.9 vCPU-hours.", "These runs were for 3 cuts of its faces together."]}}